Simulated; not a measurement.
{"formula": "Ti6O", "space_group": "P-31c", "property": "lattice thermal conductivity", "of": {"temperature_K": 600}, "method": {"name": "the phonons' Boltzmann equation with three-phonon, four-phonon and isotope scattering but none by electrons, and wave-like tunnelling between branches, on forces from r²SCAN", "program": "The DFT code, phono3py 4.13 and FourPhonon 1.3, with our own scripts for the force constants", "known_error": "In our test on six metals, against the lattice's part in published calculations that have the electrons' scattering, three came within 15% and three were about 2 to 4 times too high, and four carbides and nitrides that we checked for their high values were 4 to 9 times too high."}, "notes": ["The conductivity is a mean over directions, for the perfect lattice as it is at 0 K, whether or not that survives to this temperature.", "The force constants were fitted to the forces in 86 randomly displaced supercells, without the long-range forces of Born charges, which need a gap.", "In r²SCAN the crystal has no gap, or one of under 0.1 eV. Heat that electrons carry, which is most of a good metal's, is left out, and so is their scattering of phonons. In our test, InAs, InSb and black phosphorus, whose calculated gaps are under 0.1 eV, came within 13% of their measured conductivities. Cu, TiC and θ-TaN came within 15% of the lattice's part in published calculations that have that scattering, but W was 4 times as high. Al was about 2 to 3.5 times as high as published even without it.", "The strongest bonds set the cubic forces' share, which says little of a loosely held atom.", "The carriers' medians are weighted by the heat that each mode carries, and that of the free path needn't be the product of the other two. These medians follow whichever modes still carry the heat, so more scattering can raise them.", "Branches are counted from the lowest at each wavevector.", "The phonons' mesh has 605 wavevectors, and a listed mode's share of the heat is that of all its equivalent wavevectors together. The modes nearest Γ also stand for the longer waves that the mesh misses, so their shares, and those of the lowest frequencies, depend on the mesh.", "Tunnelling between branches is in the conductivity, and is left out of the shares of the heat and of the medians. Tunnelling isn't calculated again for any figure in grains, with one isotope or without four-phonon scattering.", "The grains' walls are taken to scatter every phonon.", "The heat capacity and the diffusivity too are the vibrations' alone.", "The supercells' electrons are smeared by 0.2 eV, which weakens any anomaly that comes from the Fermi surface.", "Wavevectors q are in the reciprocal axes of the conventional cell."], "values": {"conductivity_W_per_m_K": 5.7, "conductivity_by_axis_W_per_m_K": {"a": 4.8, "b": 4.8, "c": 7.4}, "isotopically_pure_conductivity_W_per_m_K": 5.8, "conductivity_in_100_nm_grains_W_per_m_K": 4.7, "lattice_thermal_diffusivity_mm2_per_s": 2.2, "isochoric_heat_capacity_MJ_per_m3_K": 2.62, "heat_carriers": {"median_free_path_nm": 11, "median_speed_km_per_s": 3.4, "median_lifetime_ps": 3.4, "percent_of_heat_capacity_that_carries_half_the_heat": 2.7}, "frequency_below_which_heat_is_carried_cm-1": {"50%": 111, "90%": 209}, "percent_of_heat_by_frequency_cm-1": {"0 to 50": 13, "50 to 75": 16, "75 to 100": 14, "100 to 125": 17, "125 to 150": 9, "150 to 175": 10, "175 to 200": 9, "200 to 225": 6, "225 to 250": 4, "over 250": 3}, "percent_of_heat_by_branch": {"1": 13, "2": 19, "3": 18, "4": 6, "5": 9, "6": 2, "7 to 42": 32}, "modes_that_carry_the_most_heat": [{"branch": 3, "at": "q = (1/11, 0, 1/5)", "equivalent_wavevectors": 12, "frequency_cm-1": 68, "speed_km_per_s": 6.8, "lifetime_ps": 8.8, "percent_of_heat": 4.7}, {"branch": 2, "at": "q = (1/11, 0, 0)", "equivalent_wavevectors": 6, "frequency_cm-1": 28, "speed_km_per_s": 4.0, "lifetime_ps": 29, "percent_of_heat": 3.0}, {"branch": 5, "at": "q = (1/11, 0, 2/5)", "equivalent_wavevectors": 12, "frequency_cm-1": 112, "speed_km_per_s": 6.6, "lifetime_ps": 7.2, "percent_of_heat": 2.9}, {"branch": 3, "at": "q = (0, 0, 1/5)", "equivalent_wavevectors": 2, "frequency_cm-1": 53, "speed_km_per_s": 7.5, "lifetime_ps": 17, "percent_of_heat": 2.4}, {"branch": 3, "at": "q = (1/11, 0, 0)", "equivalent_wavevectors": 6, "frequency_cm-1": 42, "speed_km_per_s": 5.8, "lifetime_ps": 8.7, "percent_of_heat": 1.9}, {"branch": 2, "at": "q = (1/11, 0, 1/5)", "equivalent_wavevectors": 12, "frequency_cm-1": 38, "speed_km_per_s": 3.9, "lifetime_ps": 9.2, "percent_of_heat": 1.6}, {"branch": 10, "at": "q = (1/11, 0, 2/5)", "equivalent_wavevectors": 12, "frequency_cm-1": 156, "speed_km_per_s": 5.4, "lifetime_ps": 6.5, "percent_of_heat": 1.6}, {"branch": 1, "at": "q = (1/11, 0, 1/5)", "equivalent_wavevectors": 12, "frequency_cm-1": 33, "speed_km_per_s": 3.9, "lifetime_ps": 8.7, "percent_of_heat": 1.5}], "heat_capacity_weighted_anharmonic_linewidth_percent_of_frequency": 1.6, "cubic_forces_at_classical_thermal_displacements_percent_of_harmonic": 20, "four_phonon_percent_of_heat_carrying_phonons_scattering": 5, "tunnelling_percent_of_conductivity": 8}, "structure": {"cell": {"a": 5.103, "c": 9.444}, "sites": [["Ti", "12i", -0.005, 0.3317, 0.619], ["O", "2c", "1/3", "2/3", 0.25]], "relaxed_in": "r²SCAN", "starting_structure": "a measured one from the Crystallography Open Database"}, "ground_state": {"method": "r²SCAN", "program": "dft", "energy_above_hull_meV_per_atom": 0, "magnetic_order": "none"}, "notes_on_the_results": {"notes": ["The conductivity would be 5% higher without four-phonon scattering, and unchanged in the relaxation-time approximation.", "Our own correction for the longest sound waves, which phono3py's mesh samples poorly, gives 8% of the conductivity.", "A separate calculation of its harmonic spectrum, by frozen waves, found no imaginary mode at its own wavevectors."]}, "run_times": {"this_property": ["Drawing of randomly displaced supercells: 2 s on 4 vCPUs (Intel Xeon).", "r²SCAN single point, 90 runs: from 32 s (42 atoms, 3×3×3 k-mesh) to 5.8 min (70 atoms, 48 k-points) on 16 vCPUs, summing to 2.8 h.", "phono3py and FourPhonon, phonon Boltzmann transport with three-phonon scattering and randomly sampled four-phonon processes, after a fit of force constants to given forces (14 atoms, 605 three-phonon q-points): 3.4 min on 16 vCPUs (AMD EPYC).", "Together these used 45 vCPU-hours."]}}